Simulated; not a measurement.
{"formula": "Sr2Ni5Cu5", "space_group": "Pmmm", "property": "plasma frequency and Fermi velocity", "method": {"name": "r²SCAN", "program": "The DFT code and BoltzTraP2 26.3.1", "known_error": "In our tests on 28 metals, its plasma frequencies missed the measured ones by 13% in the median and were mostly too high, most of all in the magnets Fe and FeSn, at 1.7 and 2.6 times the measured."}, "notes": ["BoltzTraP2 interpolated the bands from 10440 irreducible k-points. The sums over the Fermi surface are at 300 K, without spin–orbit coupling. The plasma frequency is Drude's, unscreened. All electrons are taken to have one mean free path λ, which isn't calculated. Correlations that make electrons heavier are left out.", "These are the figures of the magnetic order that is given, and can change much with that order."], "caution": "The crystal's structure or ground state is in some doubt; see the notes after the results.", "values": {"plasma_frequency_eV": 3.15, "rms_fermi_velocity_1e5_m_per_s": 3.6, "resistivity_times_mean_free_path_1e-16_ohm_m2": 19.3, "lowest_plasma_frequency_eV": 2.53, "highest_plasma_frequency_eV": 3.79, "resistivity_times_mean_free_path_along_best_axis_1e-16_ohm_m2": 15.2, "resistivity_times_mean_free_path_along_worst_axis_1e-16_ohm_m2": 27.9}, "structure": {"cell": {"a": 3.939, "b": 5.053, "c": 8.856}, "sites": [["Sr", "1a", 0, 0, 0], ["Sr", "1g", 0, 0.5, 0.5], ["Ni", "1d", 0.5, 0, 0.5], ["Ni", "4v", 0.5, 0.2507, 0.2534], ["Cu", "1f", 0.5, 0.5, 0], ["Cu", "2q", 0, 0, 0.3325], ["Cu", "2r", 0, 0.5, 0.1737]], "relaxed_in": "r²SCAN", "starting_structure": "a calculated one from the Alexandria database"}, "ground_state": {"method": "r²SCAN", "program": "dft", "energy_above_hull_meV_per_atom": 13, "magnetic_order": "antiferromagnetic", "kind_of_order_is_decided_in_this_method": false}, "notes_on_the_results": {"notes": ["The plasma frequency is 3.79 eV along a, 3.01 along b and 2.53 along c, with a root mean square of 3.15. On their own k-mesh, these sums have 0.43 states per eV and atom at the Fermi level.", "The resistivity times λ is 15.2 × 10⁻¹⁶ Ω m² along a, 18.6 along b and 27.9 along c, with a harmonic mean of 19.3.", "The remaining notes are on the crystal's structure and ground state.", "The magnetic order is undecided, since the lowest states are too close to rank with confidence. DFT often gives a metal weak moments that the real one lacks, so this one's may not be real."]}, "run_times": {"this_property": ["r²SCAN single point with band energies, 108 runs (24 atoms, 280 k-points, spin-polarised): from 60 s (bands at 48 k-points) to 3.9 min (bands at 197 k-points) on 16 vCPUs (AMD EPYC), summing to 4.4 h.", "BoltzTraP2, band interpolation and Boltzmann transport, 5 runs (24 atoms, 30 bands): from 3 s (48 irreducible k-points) to 29 s (1,875 irreducible k-points) on 4 vCPUs (AMD EPYC), summing to 51 s.", "BoltzTraP2, band interpolation and Boltzmann transport, 2 runs (24 atoms, 30 bands): 93 s (4,968 irreducible k-points) and 7.6 min (10,440 irreducible k-points) on 32 vCPUs (AMD EPYC).", "Together these used 75 vCPU-hours."]}}